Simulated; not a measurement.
{"formula": "Sr2Ti6O13", "space_group": "C2/m", "property": "core-level shift in X-ray photoemission", "of": {"line": "Sr 3d", "reference": "strontium, in space group 225"}, "method": {"name": "r²SCAN without a U or spin–orbit coupling, with a core electron taken out of one atom in a supercell of 84 atoms, and the valence electrons relaxed (ΔSCF). Our own script subtracts the reference crystal's result", "program": "VASP 6.6.1, with our DFT code and pydefect 0.10.1 for a charged supercell's images", "known_error": "Our only tests on magnets were ten lines of Fe, Co, Ni, NiO, Co₃Sn₂S₂, CuBi₂O₄ and VN (to which r²SCAN gives moments), of which divalent Cu's lay 1.5 eV below the measured one, and the others from 0.7 below to 0.4 above, while in ionic oxides without moments most lines were about 1 eV too high."}, "notes": ["The hole leaves the supercell charged. The screening part includes a correction of +0.36 eV for its periodic images, with the electrons' permittivity of 4.9 to 6.2 that our DFT code gives in PBEsol+U.", "Counted from the valence band's top, as the known error's measurements of such crystals are too, a shift tells as much of that top as of the atom's charge. Counted from the Fermi level, as most spectra are, the line would lie higher by up to that top's real distance from the conduction band. The top is r²SCAN's, whose error differs between kinds of state, so a small shift between two crystals with unlike tops may be the functional's.", "A positive shift is a higher binding energy than the reference's. The initial-state part is from the level's depth in the ground state, and the screening part is positive where the hole is screened less well than in the reference. Satellites, vibrations and surfaces are left out.", "The level's depth is from the crystal's own cell, and the screening part from two runs of the supercell with the same settings, with the hole and without. There the hole's atom is a species of its own, and the others may have softer PAW files.", "The reference was calculated at its measured structure.", "The remaining notes are on the crystal's structure and ground state.", "r²SCAN+U can choose the wrong magnetic order, or give one to a crystal that really has none.", "A U can give moments to a compound with one d electron that really has none, as it does the metal SrVO₃, and VO₂, whose ions really pair."], "values": {"binding_energy_from_the_valence_band_top_eV": 134.93, "binding_energy_shift_eV": 0.73, "initial_state_part_eV": -0.91, "screening_part_eV": 1.64, "counted_from": "the valence band's top", "reference_counted_from": "the Fermi level"}, "structure": {"cell": {"a": 14.824, "b": 3.894, "c": 9.112, "beta": 98.34}, "sites": [["Sr", "4i", 0.4514, 0, 0.2212], ["Ti", "4i", 0.1209, 0, 0.0982], ["Ti", "4i", 0.1644, 0, 0.4436], ["Ti", "4i", 0.2446, 0, 0.7746], ["O", "2a", 0, 0, 0], ["O", "4i", 0.0648, 0, 0.2995], ["O", "4i", 0.1249, 0, 0.6205], ["O", "4i", 0.1656, 0, 0.9152], ["O", "4i", 0.2362, 0, 0.2493], ["O", "4i", 0.3005, 0, 0.5692], ["O", "4i", 0.376, 0, 0.8863]], "relaxed_in": "r²SCAN+U (U = 1.4 eV on Ti)", "starting_structure": "a measured one from the Crystallography Open Database"}, "ground_state": {"method": "r²SCAN+U", "program": "our DFT code", "energy_above_hull_meV_per_atom": 16, "magnetic_order": "antiferromagnetic"}, "notes_on_the_results": {"notes": ["The spins were started in the crystal's antiferromagnetic order, but without its U. The reference, strontium, is calculated with no moments allowed, so any shift includes what the moments themselves do."]}, "run_times": {"this_property": ["Our DFT code, PBEsol+U DFPT permittivity and Born charges with their ground state (42 atoms, 75 k-points, 144-point k-mesh for the field's response in a reduced basis, spin-polarised): 20 min on 32 vCPUs (Intel Xeon).", "pydefect, image-charge correction: 2 s on 4 vCPUs (AMD EPYC).", "Its runs, timed or not, include those on its reference."]}}